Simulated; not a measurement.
{"formula": "CdGeO3", "space_group": "R-3", "property": "Seebeck coefficient against doping and temperature", "of": {"carriers": "electrons"}, "method": {"name": "Boltzmann equation at a constant relaxation time, on r²SCAN's bands with spin–orbit coupling", "program": "The DFT code and BoltzTraP2 26.3.1", "known_error": "In our only tests with gaps over 1 eV in r²SCAN, on three oxides and TiCoSb, whose gaps reach 2.2 eV, it fell short of all 14 measured coefficients, typically by a third."}, "notes": ["BoltzTraP2 interpolated the bands from 403 k-points that symmetry leaves distinct, and misses further points near the edges by about 2 meV.", "Each mass is that of one parabolic band with as many electrons and the same conductivity or Seebeck coefficient.", "The values without an axis are for grains of all orientations side by side.", "While one sign of carrier conducts, the coefficient depends on how the relaxation time changes with energy, and not on its length. The second set of values has scattering in proportion to the density of states, which in doped crystals missed measurements by more, nearly always falling short, and sometimes had the wrong sign.", "The highest power factor is sought among the dopings of 10¹⁷ to 10²¹ per cm³ that give the coefficient the carriers' own sign, and leave the Fermi level within 0.5 eV of the gap.", "Doping only moves the Fermi level in the static crystal's bands, which is crude at 10²¹ per cm³. Phonon drag and polarons are left out, and whether the crystal can be so doped or so heated isn't calculated.", "The remaining notes are on the crystal's structure and ground state.", "The measured crystal that matches it was made under high pressure, and may be only metastable at normal pressure.", "A real form can lie above another if it is made at high pressure or temperature. DFT can also misrank two forms, as r²SCAN puts rutile above anatase, and hcp Co above bcc.", "The gap of an oxide of Zn, Cd, In or tetravalent Sn in r²SCAN is often half the real one."], "caution": "Some of these results are doubtful; see the notes after them.", "values": {"net_doping_per_cm3": [1e+18, 1e+19, 1e+20, 1e+21], "seebeck_coefficient_microvolt_per_K": {"300 K": [-305, -129, -34, null], "600 K": [-395, -205, -66, null], "900 K": [-449, -255, -96, null]}, "seebeck_coefficient_with_scattering_by_density_of_states_microvolt_per_K": {"300 K": [-256, -93, -17, null], "600 K": [-344, -159, -37, null], "900 K": [-396, -205, -57, null]}, "seebeck_coefficient_by_axis_microvolt_per_K": {"a": {"300 K": [-305, -129, -34, null], "600 K": [-395, -205, -66, null], "900 K": [-449, -255, -96, null]}, "c": {"300 K": [-305, -129, -34, null], "600 K": [-394, -205, -67, null], "900 K": [-449, -255, -96, null]}}, "conductivity_over_relaxation_time_1e18_per_ohm_m_s": {"300 K": [0.12, 1.2, 10, null], "600 K": [0.12, 1.1, 10, null], "900 K": [0.11, 1.1, 10, null]}, "conductivity_over_relaxation_time_by_axis_1e18_per_ohm_m_s": {"a": {"300 K": [0.12, 1.1, 10, null], "600 K": [0.11, 1.1, 10, null], "900 K": [0.11, 1.1, 9.8, null]}, "c": {"300 K": [0.13, 1.2, 11, null], "600 K": [0.12, 1.2, 11, null], "900 K": [0.12, 1.1, 10, null]}}, "fermi_level_above_the_conduction_band_bottom_eV": {"300 K": [-0.02, 0.06, 0.31, null], "600 K": [-0.1, 0.03, 0.31, null], "900 K": [-0.21, -0.02, 0.29, null]}, "conductivity_mass_in_electron_masses": {"300 K": [0.23, 0.24, 0.27, null], "600 K": [0.24, 0.25, 0.28, null], "900 K": [0.25, 0.26, 0.28, null]}, "seebeck_mass_in_electron_masses": {"300 K": [0.23, 0.23, 0.24, null], "600 K": [0.23, 0.23, 0.24, null], "900 K": [0.24, 0.24, 0.25, null]}, "highest_power_factor_over_relaxation_time_1e10_W_per_m_K2_s": {"300 K": 2.0, "600 K": 5.4, "900 K": 9.8}, "doping_at_that_power_factor_per_cm3": {"300 K": 1e+19, "600 K": 3e+19, "900 K": 5e+19}, "seebeck_coefficient_at_that_power_factor_microvolt_per_K": {"300 K": -132, "600 K": -132, "900 K": -134}, "gap_of_these_bands_eV": 2.31}, "structure": {"cell": {"a": 5.111, "c": 15.016}, "sites": [["Cd", "6c", 0, 0, 0.1336], ["Ge", "6c", 0, 0, 0.3405], ["O", "18f", 0.0103, 0.3933, 0.929]], "relaxed_in": "r²SCAN", "starting_structure": "a measured one from the Crystallography Open Database"}, "ground_state": {"method": "r²SCAN", "program": "dft", "energy_above_hull_meV_per_atom": 12, "magnetic_order": "none"}, "notes_on_the_results": {"notes": ["The bands have a gap of 2.31 eV, against a gap of 2.31 eV without spin–orbit coupling.", "Within 0.3 eV of their bottom, the conduction bands have minima at Γ (one valley).", "A null Seebeck coefficient at one doping is where the Fermi level would lie over 0.5 eV beyond the gap, which wasn't calculated.", "The remaining notes are on the crystal's structure and ground state.", "Another structure of this formula, one from the Materials Project in space group I4_1/a, lies 7 meV per atom below the crystal."]}, "run_times": {"this_property": ["r²SCAN+SOC single point with band energies, 3 runs (10 atoms, 98 k-points): from 7 s (bands at 60 k-points) to 25 s (bands at 309 k-points) on 16 vCPUs, summing to 48 s.", "BoltzTraP2, band interpolation and Boltzmann transport (10 atoms, 10 bands, 403 irreducible k-points): 9 s on 4 vCPUs (AMD EPYC).", "BoltzTraP2, band interpolation and search for valleys (10 atoms, 10 bands, 403 irreducible k-points): 5 s on 4 vCPUs (AMD EPYC).", "Together these used 14 vCPU-minutes."]}}